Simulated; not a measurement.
{"formula": "Fe3NiPt2", "space_group": "C2/m", "property": "relaxed structure and formation energy", "method": {"name": "r²SCAN", "program": "dft", "known_error": "On magnetic metals in our tests, it missed measured formation enthalpies by 0.08 eV per atom and volumes by 2% on average. Its competing phases and elements may have used any of our builds. Put on one zero, their energies agreed within 0.13 meV per atom in nine of ten, but about one magnetic run in fifty ended in another state."}, "notes": ["A learned potential took the relaxation's first steps, and DFT finished it. No distortion of lower symmetry was looked for, except any that an order of spins or orbitals brings, so the crystal may be unstable against one.", "The values with spin–orbit coupling rest on a further run, with no atom moved and the spins started along c. All the others leave it out.", "The hull is built from a list of measured and predicted phases of these elements, in the same method. Most of those were relaxed by a learned potential and then loosely by DFT, which in a few left the potential's cell as it was.", "In our tests the cohesive energies of 22 transition metals missed by 0.4 eV per atom on average, and a compound carries its elements' errors in proportion.", "The states at the Fermi level are averaged over about 0.1 eV.", "A label such as Fe1 counts that element's sites, in the structure's order.", "The formation energy is relative to ferromagnetic bcc Fe, ferromagnetic fcc Ni and fcc Pt.", "Our list of phases has no other structure of this formula, so none was compared.", "r²SCAN puts the magnetic metals Cr, Fe and Co too low in energy beside many of their compounds, so one that has been made can seem unstable, most of all where that element is among its competing phases. In our tests, the formation energies of CoSb, Co₂P, Zr₂Co, HfCo₂, FeGe, FeSi and Cr₃Si lay about 0.1 to 0.2 eV per atom above measured ones, but those of Pt's alloys with Cr or Fe (CrPt₃, FePt, FePt₃ and Fe₃Pt) lay about as far below.", "r²SCAN can give a metal moments that are too large, or that the real one lacks, and can choose the wrong order."], "structure": {"cell": {"a": 13.065, "b": 2.682, "c": 4.527, "beta": 94.79}, "sites": [["Fe", "2a", 0, 0, 0], ["Fe", "4i", 0.1564, 0, 0.3683], ["Ni", "2d", 0, 0.5, 0.5], ["Pt", "4i", 0.337, 0, 0.1347]], "relaxed_in": "r²SCAN", "before_relaxation": {"source": "a calculated one from the Alexandria database", "space_group": "C2/m", "cell": {"a": 13.108, "b": 2.674, "c": 4.576, "beta": 95.69}, "sites": [["Fe", "2a", 0, 0, 0], ["Fe", "4i", 0.1587, 0, 0.3759], ["Ni", "2d", 0, 0.5, 0.5], ["Pt", "4i", 0.3378, 0, 0.1275]]}}, "values": {"formation_energy_eV_per_atom": -0.196, "energy_above_hull_meV_per_atom": 82, "cohesive_energy_eV_per_atom": 5.2, "band_gap_eV": 0.0, "states_at_fermi_level_per_eV_per_atom": 0.55, "unenhanced_sommerfeld_coefficient_mJ_per_K2_per_mol_of_atoms": 1.29, "density_g_per_cm3": 12.95, "volume_Å3_per_atom": 13.17, "magnetic_order": "ferromagnetic", "kind_of_order_is_decided_in_this_method": true, "net_moment_μB_per_formula_unit": 10.48, "formation_energy_with_spin_orbit_eV_per_atom": -0.189, "band_gap_with_spin_orbit_eV": 0.0, "states_at_fermi_level_with_spin_orbit_per_eV_per_atom": 0.55, "dimensions_of_bonding": 3, "is_polar": false, "nearest_neighbours_Å": {"Fe–Fe": 2.53, "Fe–Ni": 2.56, "Ni–Pt": 2.58}, "neighbours": {"Fe1": "4 Fe (2 at 2.53 and 2 at 2.68 Å), 4 Ni at 2.63 Å and 4 Pt at 2.63 Å [cuboctahedron]", "Fe2": "5 Fe (1 at 2.53, 2 at 2.68 and 2 at 2.95 Å), 2 Ni at 2.56 Å and 5 Pt (2 at 2.61, 2 at 2.65 and 1 at 2.67 Å) [anticuboctahedron]", "Ni": "8 Fe (4 at 2.56 and 4 at 2.63 Å), 2 Pt at 2.58 Å and 2 Ni at 2.68 Å [cuboctahedron]", "Pt": "1 Ni at 2.58 Å, 7 Fe at 2.61 to 2.67 Å and 4 Pt (2 at 2.68 and 2 at 2.83 Å) [anticuboctahedron]"}, "lowest_mixture_of_other_formulas": [{"formula": "Fe2NiPt", "space_group": "P4/mmm", "share_of_atoms": 0.667, "formation_energy_eV_per_atom": -0.246, "structure_is_from": "Alexandria"}, {"formula": "FePt", "space_group": "P4/mmm", "share_of_atoms": 0.333, "formation_energy_eV_per_atom": -0.341, "structure_is_from": "the Materials Project"}], "energy_above_that_mixture_meV_per_atom": 82}, "run_times": {"relaxation_and_ground_state": ["The learned potential PET-OMat, first guess at the structure, which DFT may not use (6 atoms): 9 s on 4 vCPUs (AMD EPYC).", "r²SCAN single point, 8 runs (6 atoms): from 10 s (135 k-points, spin-polarised) to 27 s (392 k-points, spin-polarised, light settings) on 4 vCPUs (Intel Xeon), summing to 2.7 min.", "r²SCAN single point, 13 runs (spin-polarised): from 5 s (12 atoms, 196 k-points, light settings) to 53 s (12 atoms, 240 k-points, light settings) on 16 vCPUs, summing to 3.9 min.", "r²SCAN relaxation, 6 runs (spin-polarised): from 19 s (6 atoms, 540 k-points, 7 steps) to 96 s (12 atoms, 245 k-points, 11 steps) on 16 vCPUs (AMD EPYC), summing to 3.8 min.", "r²SCAN single point with band energies, 2 runs (6 atoms, 1,200 k-points, bands at 378 k-points, spin-polarised): 17 to 19 s each on 16 vCPUs (AMD EPYC).", "r²SCAN single point with density of states (6 atoms, 288 k-points, 2,304-point k-mesh for the density of states, spin-polarised): 15 s on 16 vCPUs (AMD EPYC).", "r²SCAN+SOC single point with density of states (6 atoms, 288 k-points, 2,304-point k-mesh for the density of states): 44 s on 16 vCPUs (AMD EPYC).", "Together these used 2.7 vCPU-hours."]}}